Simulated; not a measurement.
{"film": "Ir", "face": "Ir(100)", "precursor": "Ir(C2H4)2(acac)", "co_reactants": ["B2H6"], "abbreviations": {"Hacac": "acetylacetone (enol), C5H8O2", "acac": "acetylacetonate, C5H7O2"}, "about": "A calculated cycle of thermal atomic layer deposition (ALD), in growth on one face of the film itself, so it says nothing of nucleation on another material. Its values are calculated, and use a measurement only where they say so. The precursor and the process may never have been tried, and volatility wasn't calculated. * marks an adsorbed species, (g) a gas and (s) a solid. Formulas show which atoms are joined, and no multiple bonds.", "caveat": "In rev-vdW-DF2's tests of this slab with Cl, CO and an adatom, a finer k-mesh than the energies' moved an energy of adsorption by up to 0.009 eV (0.5%), a wider cell (where the site was the same) by 0.02 eV (0.9%), and more held layers by 0.06 eV (3.3%), where the percentages are of those energies' mean size. This face is as it was cut. A real clean Ir(100) takes on a denser, nearly hexagonal top layer, which many adsorbates undo, and which wasn't calculated.", "series": ["Thermal ALD on Ir(100) with B2H6, in which the metal's precursor changes", "Thermal ALD on Ir(100) from Ir(C2H4)2(acac), in which the co-reactant changes", "Thermal ALD from Ir(C2H4)2(acac) and B2H6, in which the film or its face changes"], "conditions": "Ir(C2H4)2(acac) at 10 Pa for 2 s, then B2H6 at 100 Pa for 10 s, each followed by 5 s in vacuum. Single BH3 units are in equilibrium with larger molecules, which are taken to land as such units with no barrier.", "method": {"slab": "The slab was cut from the crystal at rev-vdW-DF2's lattice (a = 3.859 Å), and is 7.7 Å thick, with its lowest 60% of atoms held. In rev-vdW-DF2 its surface energy is 22% above that of the lowest face that was tried, (111).", "dft": "Plane-wave PAW DFT in our DFT code. Each adsorbed fragment and each step was calculated alone on a slab about 11 to 14 Å wide. Learned potentials proposed poses and paths, and rev-vdW-DF2 gave the structures and the adsorbates' harmonic vibrations. r²SCAN+rVV10, optB88-vdW and RPBE are single points on those. optB88-vdW is close kin to rev-vdW-DF2, so their agreement shows little. RPBE has no dispersion, and can leave a molecule unbound on those structures, which acts as a false barrier to its landing, so its kinetics means little for bulky precursors.", "network": "The steps were listed by rule: the loss of each ligand, the scissions of small fragments, chosen transfers of H and of ligands, and the ways to volatile products. A step outside that list may be faster. A metal complex or silane that any of our cycles doses is taken only in the pose in which it lands, even where a step makes it on the face. Some have a form that is lower by 0.2 to about 2 eV, so such a step can be far too slow. A larger ligand breaks down only by the one or two routes that a rough search with the learned potential PET-MAD found easiest, and takes H in one order. That choice matters: for one Ru precursor, adding other cycles' carbon fragments cut the growth 7 to 600 times, and the precursor's own deposition thousands of times.", "rates": "Harmonic transition-state theory, on the adsorbates' own modes less a saddle's lowest, with those under 50 cm⁻¹ raised to that, and ideal gases with their full entropy. There's no tunnelling, and equivalent paths count once. Diffusion and a molecule's landing in its adsorbed state are assumed to have no barrier. An atom joins or leaves a solid, with no barrier, as a bare adatom. On a flat face a lone one usually lies well above the solid, so the last ligand may leave more easily at a real step or island. A metal atom can also do so with one of the face's O, as at a kink, and in a further run with one halogen. Either can give etching, which may or may not be real. Where DFT's layers of a compound film's own elements, or of Al or Zn, gather into islands, atoms also pass straight between those and the solids, which can speed etching as well as growth, though a step's values are a lone adatom's. Other atoms first have to leave theirs.", "simulation": "Our own mean-field rate equations, with 15 sites a nm² and nothing fitted to measurements, ran from the clean face for up to 100 cycles. Residues can go on building up for thousands, so even a growth that isn't marked as still changing may later fall, or stop. By-products never return, one with a metal, Si or B but no C or H leaves no faster than its vapour pressure in that functional allows (where it isn't also a reactant, and the calculated solids and 100 Pa of O2 can make it up; RPBE's is often many powers of ten above the others', and can give false etching), and the face keeps its structure. In a cycle, residues stay on top and block the face, and a solid that their chemical potentials favour is only noted. The precursor was also run by itself, on the steps that all its cycles on this face share, and once more with its metal's carbides, nitrides, oxides and phosphides free to grow and one atomic layer of the film within reach. Any carbon of its own can also become graphite, with no barrier, in a third such run, and in no other. In those three its own O, and its N except on a nitride, are crowded as its other fragments are. No other solid has a surface of its own, so the model can miss the growth of an oxide that ends a real window. The cycles ended sooner only where they repeated exactly, or were very slow to integrate. Any others are marked as still changing if their deposit varied by over 5% plus 0.005 atoms a nm² in the last 30, unless they swing. A swing's mean can depend on the time steps. Si or B that nothing takes up stays adsorbed, so its dose limits itself by assumption. Bare foreign adatoms that are under 1e-20 a site name no solid, unless the face also holds islands of them, or bare carbon chains.", "crowding": "A fragment's binding weakens as in DFT's layers of it, or of one with the same two or more atoms other than H, and steeply beyond the densest, which a small cell can make too sharp for a large ligand. Any other, and NH3, is raised by the layer's spreading pressure times its van der Waals footprint, and if it's volatile by at most its binding. Any attraction in DFT's layers is left out, unless single atoms gather into islands. A gas with a calculated vapour pressure counts as volatile above 1e-4 Pa, a sharp switch that can itself start or stop the growth. Only this cycle's own layers lend their curves, so another cycle on this face may crowd the same fragment differently. A molecule that may lie on top of the layer takes almost no room, so one that evaporates slowly can pile up past a layer. A metal complex's saddle is raised as its reactants are, and any other by the mean of its two sides. There are no hydrogen bonds between unlike species, so NH3 and H2O are hindered too much. In 5678 of our rev-vdW-DF2 calculations of a fragment or a saddle in a layer of another, made after this rule was chosen, the mean rise was 0.52 eV, and 0.80 eV by this rule, whose mean error was 0.50 eV (77% of the rises' mean size). 40% of those layers were of O, CO, Cl or F, and 75% on pure metals. A full layer can jam, since a step's products need their whole size in it, which can give a false lack of growth. Growth can be very sensitive to those sizes: making one residue 7% smaller cut one cycle's a hundredfold, and giving fragments that differ only in H their own sizes, in place of one, moved some onsets by over 200 K, in several functionals alike. The model also assumes that H crowds only H, that bare metal atoms crowd only each other, that a co-reactant's own O, N, halogen, Si, B, Al or Zn species crowd only each other (but for O beside a halide or oxide precursor), and that all the rest crowd each other. In DFT's layers those groups do crowd each other. The assumption stands in for a real layer's defects and for reactions on top of it, so the groups' amounts can add up to more than a real face holds. One further run has a single group. Where a layer was calculated in two cells, and its lone fragment binds more strongly in the wider one than in the narrower, that gain is left out, as is any smaller repulsion. B with one or two H or halogens and no layer of its own is assumed to be crowded as B is, since by its footprint a full layer of B could never leave."}, "checks_against_measurements": ["This model missed our pass mark against published processes (70% of each outcome right, and temperatures within 50 K, better than guessing their median and 75% in order). So did an earlier version, whose cases guided its changes. It ran at its own doses, on flat faces, and is fitted to no case, but wasn't built blind to any. Growth counted, self-limited or not, at any temperature that the paper tried, unless one foreign solid stayed favoured. The figures are rev-vdW-DF2's. Its new cases are too few for a pass. Of 6 processes that grew the metal, it grew it in 3, but all of those are just old cases with one more dose. In 6 that grew an oxide or a nitride, it grew no metal, but nothing else either. For 7 precursors, its temperatures of decomposition were a mean 219 K from the published ones (42% of the absolute temperature; +162 K with its sign), or 120 K (23%; +40 K) if their carbon can become graphite, against 85 K for guessing their median. Many of the published ones are only upper bounds, and one is disputed. On the old cases, which are no test of the changes, it grew the metal in 19 of the 24 that did (RPBE in 4, and rev-vdW-DF2 in 2 if every adsorbate crowds every other), and wrongly in 3 of the 11 that didn't. It was off by 78 K (16%; +58 K) in 18 lowest reported temperatures of growth, against 47 K for guessing, and by 267 K (50%; +255 K) in 8 of decomposition, or 126 K (24%; +37 K) with graphite, against 86 K. Temperatures outside 50 to 650 °C count as those ends, and without graphite 9 of the 15 precursors didn't decompose below 650 °C. Most of the processes that grew the metal burn the ligands of Ru, Rh or Ir, and none confirms the model's growth from a chloride, or of a silicide or an aluminide.", "The model also missed our pass mark on published processes for Co, Cu, Ni, Pt, W and four nitrides, with no silicide or aluminide among them. They were listed beforehand, but the model was then changed after runs on closely related cycles, and a few weren't calculated. In rev-vdW-DF2 it grew the metal in 13 of 15 that did (7 if every adsorbate crowds every other, and 4 in RPBE), though two of those were only a Cu precursor's own decomposition. The count stayed at 13 until more of nitrogen's steps were added, which made it 14, but that came after these results had been seen, so the gain is no test. It grew the metal in just 2 of 12 more that had been set aside as poorer tests. It grew a conducting nitride in 2 of 10 that did, and only from 450 °C. Of 28 that gave an oxide, another nitride or nothing, it wrongly grew the conductor in 11 (4 with that crowding), and nothing in 14. With O₂ or O₃ as the only co-reactant, all 12 processes of Co, Cu, Ni and W really gave oxides, but it gave the metal in 7. It was off by a mean 122 K (23% of the absolute temperature; +89 K with its sign) in 11 lowest reported temperatures of growth, most of all on the nitrides, against 79 K for guessing their median. In 11 temperatures of decomposition, many only bounds and none on Cu or Ni, it was off by 264 K (51%; +264 K), or 135 K (26%; +84 K) with graphite, against 66 K. Those figures count as 650 °C the 2 that didn't grow below that, and the 7 that didn't decompose (1 with graphite).", "Against the tabulated enthalpies of 26 whole reactions of 12 precursors (halides, carbonyls and RuO₄), for each molecule of precursor, the mean absolute error was 1.57 eV (47% of the mean size) in rev-vdW-DF2, 1.59 (47%) in r²SCAN+rVV10, 1.94 (57%) in optB88-vdW and 1.76 (52%) in RPBE. Every one was too far uphill in every method, so the methods' spread doesn't show this error. VASP repeated three of them in all but RPBE, and was a further 0.05 to 0.36 eV uphill (2% to 13% of the error). In rev-vdW-DF2, 93 differences between them of over 0.3 eV (5.1 on average) were 15% off, and 95% had the right sign. So rev-vdW-DF2 missed our pass mark (0.5 eV and 15%). For 3 that burn two precursors' ligands, the mean absolute error was 5.53 eV (8.9% of the mean size) in rev-vdW-DF2, 4.46 (7.1%) in r²SCAN+rVV10, 5.67 (9.1%) in optB88-vdW and 4.88 (7.8%) in RPBE. So rev-vdW-DF2 missed our pass mark (the same).", "Against 15 barriers of small molecules on Ru, Rh, Ir and NiAl, derived from measurements (three are those of functionals that match molecular beams, one of them RPBE), the mean absolute error was 0.41 eV (46% of the mean size) in rev-vdW-DF2, 0.50 (55%) in r²SCAN+rVV10, 0.35 (39%) in optB88-vdW and 0.16 (18%) in RPBE. On average rev-vdW-DF2 put the 7 from the gas 0.56 eV (77%) too low, the 5 splittings on the surface 0.29 eV (31%) too low and the 3 recombinations 0.28 eV (22%) too high. In rev-vdW-DF2, 29 differences between them of over 0.2 eV (0.87 on average) were 58% off, and 86% had the right sign. So rev-vdW-DF2 missed our pass mark (0.2 eV and 25%, with differences under 50% off and 85% right in sign). RPBE met it. Trends between faces are barely tested. No measured case had a halogen, a precursor or a large ligand, or was on Mo or a silicide.", "Against 9 binding energies of H, O and small molecules on Ru, Rh and Ir, derived from measurements, the mean absolute error was 0.33 eV (29% of the mean size) in rev-vdW-DF2, 0.49 (43%) in r²SCAN+rVV10, 0.33 (29%) in optB88-vdW and 0.29 (25%) in RPBE. In rev-vdW-DF2, all of them were too strong. RPBE's error is mostly that of NH₃ and two alkanes, which it binds too weakly or not at all. In rev-vdW-DF2, 7 differences between them of over 0.2 eV (0.61 on average) were 25% off, and 100% had the right sign. So rev-vdW-DF2 missed our pass mark (0.2 eV and 25%, with differences under 50% off and 85% right in sign). Trends between faces are barely tested. No measured case had a halogen, a precursor or a large ligand, or was on Mo or a compound."], "this_network": {"fragments": 77, "steps": {"with a saddle": 101, "with no saddle on their lowest proposed path": 4, "with an estimated top": 1, "dropped, since a fragment of theirs falls apart by itself": 3, "left out for want of a value": 1}, "layers": 14, "left_out": ["C2H5* → CH3* + CH2*"]}, "how_steps_are_given": "Each functional's list is the reaction energy and the barrier (electronic, in eV), and log10 of the rate constant per second at 200, 300 and 400 °C. All are for the bare face, and count from reactants that lie apart, so crowding changes them. A rate is the constant times each reactant's coverage, and a landing's is for one site at its dose's pressure. The bonds and the prefactor are rev-vdW-DF2's, and the prefactor goes with the electronic barrier at 300 °C. The lists of fastest steps rank only scissions, chosen transfers and desorption, and not additions or most other reverse steps, which may be faster.", "cycle": {"simulation": "rev-vdW-DF2's at 400 °C", "outcome": "no growth of Ir, with solid B favoured", "route": "A closed route for one unit of film, which doesn't run at any useful rate. It's pieced together from the commonest steps in any of that simulation's cycles, with a preference for taking up a co-reactant and for ordinary by-products.", "net": {"reaction": "Ir(C2H4)2(acac)(g) + 1.528 B2H6(g) → Ir(s) + 1/2 Hacac(g) + 11/6 CH3CHCH2(g) + CO(g) + 55/18 BH3(g)", "electronic energy, and free energy at 200, 300 and 400 °C with each gas at 1 bar, in eV": {"rev-vdW-DF2": [3.2, -0.25, -0.88, -1.51], "r²SCAN+rVV10": [3.56, 0.11, -0.52, -1.14], "optB88-vdW": [3.08, -0.37, -0.99, -1.62], "RPBE": [2.63, -0.82, -1.45, -2.07]}, "agreement": "The functionals agree on the sign at 300 °C, where they differ by up to 0.93 eV, or 97% of its mean size.", "by_other_methods": {"about": "Enthalpy at 298 K, partly from measurement. The gases and the solid's free atoms are in each method, in Gaussians, with rev-vdW-DF2's vibrations. The atoms condense by their elements' measured enthalpies of sublimation (CRC Handbook, 2000), and a compound forms from its elements in rev-vdW-DF2. It has no spin–orbit coupling, whose lowering of a heavy atom would put deposition further downhill. No rate or simulation uses it. Against the tabulated enthalpies of 12 reductions of gaseous halides and oxides by H₂, the mean absolute error was 0.46 eV (20% of the mean size) in ωB97M-V, 0.55 (23%) in ωB97M(2) and 0.35 (15%) in CCSD(T). So ωB97M-V missed our pass mark (0.5 eV and 15%). On the 26 reactions by which the slabs' methods were checked, the mean absolute error was 0.72 eV (21% of the mean size) in ωB97M-V, 0.85 (25%) in ωB97M(2) and 0.32 (9.4%) in CCSD(T). On the 3 that burn ligands, the mean absolute error was 1.68 eV (2.7% of the mean size) in ωB97M-V, 1.68 (2.7%) in ωB97M(2) and 0.32 (2.1%) in CCSD(T) (on the 1 that gave a value). No scored case had Rh or Ir.", "enthalpy_at_25_°C_eV": {"CCSD(T)": 2.42, "ωB97M-V": 2.27, "ωB97M(2)": 2.99}}}, "doses": [{"dose": "Ir(C2H4)2(acac)", "sum": "Ir(C2H4)2(acac)(g) + 55/18 B* → Ir(s) + 1/2 Hacac(g) + CO(g) + 55/18 BH3(g) + 11/6 CHC* + 11/6 C*", "steps": [{"step": "Ir(C2H4)2(acac)(g) → Ir(C2H4)2(acac)*", "rev-vdW-DF2": [-3.59, 0.0, 3.6, 3.6, 3.6], "r²SCAN+rVV10": [-4.29, 0.0, 3.6, 3.6, 3.6], "optB88-vdW": [-3.46, 0.0, 3.6, 3.6, 3.6], "RPBE": [-0.67, 0.0, 3.6, 2.8, 1.9]}, {"step": "Ir(C2H4)2(acac)* → Ir(CH2CH)(C2H4)(acac)* + H*, with no saddle by assumption", "note": "Many starts of Ir(C2H4)2(acac)* fell apart as they relaxed on the learned potential PET-MAD, so the simulation lets it split and rejoin with no saddle, beside any path that has one. DFT didn't test that.", "reaction_energy_eV": {"rev-vdW-DF2": -1.26, "r²SCAN+rVV10": -1.39, "optB88-vdW": -1.16, "RPBE": -1.19}}, {"step": "Ir(CH2CH)(C2H4)(acac)* → Ir(CH2CH)(acac)* + C2H4*", "note": "Its top is the highest of several saddles.", "rev-vdW-DF2": [-0.13, 6.9, 7.9, 8.7], "r²SCAN+rVV10": [-0.19, 0.64, 6.2, 7.4, 8.2], "optB88-vdW": [-0.1, 0.53, 7.3, 8.3, 9.0], "RPBE": [-0.11, 0.64, 6.1, 7.3, 8.1], "bonds_at_the_saddle": "Ir–C 2.13 Å", "log10_prefactor": 13.0}, {"step": "Ir(CH2CH)(acac)* → Ir(acac)* + CH2CH*", "rev-vdW-DF2": [-0.27, 0.72, 7.0, 8.3, 9.2], "r²SCAN+rVV10": [-0.29, 0.78, 6.4, 7.8, 8.8], "optB88-vdW": [-0.19, 0.69, 7.3, 8.6, 9.4], "RPBE": [-0.1, 0.55, 8.9, 9.8, 10.5], "bonds_at_the_saddle": "Ir–C 2.45 Å", "log10_prefactor": 14.7}, {"step": "Ir(acac)* → Ir* + acac*", "times": "1/2", "note": "Its lowest proposed path had no saddle. Any further barrier is the height of a pose on that path over the lowest one.", "rev-vdW-DF2": [0.09, 0.81, 5.3, 6.9, 8.1], "r²SCAN+rVV10": [0.13, 0.9, 4.4, 6.2, 7.4], "optB88-vdW": [0.08, 0.72, 6.2, 7.7, 8.7], "RPBE": [0.0, 0.65, 7.0, 8.3, 9.3], "log10_prefactor": 14.1}, {"step": "Ir(acac)* → Ir(CH3C(O)CHC(CH2)O)* + H*", "times": "1/2", "rev-vdW-DF2": [-0.5, 0.59, 7.9, 8.8, 9.4], "r²SCAN+rVV10": [-0.65, 8.1, 9.0, 9.5], "optB88-vdW": [-0.48, 0.68, 7.0, 8.0, 8.7], "RPBE": [-0.4, 0.7, 6.7, 7.8, 8.6], "bonds_at_the_saddle": "C–H 1.44 Å", "log10_prefactor": 14.0}, {"step": "Ir(CH3C(O)CHC(CH2)O)* → Ir* + CH3C(O)CHC(CH2)O*", "times": "1/2", "rev-vdW-DF2": [0.03, 0.71, 5.3, 6.6, 7.5], "r²SCAN+rVV10": [0.0, 0.73, 5.0, 6.3, 7.3], "optB88-vdW": [0.08, 0.69, 5.4, 6.7, 7.6], "RPBE": [0.24, 0.73, 5.0, 6.3, 7.3], "bonds_at_the_saddle": "Ir–O 3.24 Å", "log10_prefactor": 12.8}, {"step": "CH3C(O)CHC(CH2)O* → CH2C(O)CHC(CH2)O* + H*", "times": "1/2", "rev-vdW-DF2": [-0.48, 0.58, 8.0, 8.9, 9.6], "r²SCAN+rVV10": [-0.62, 0.52, 8.6, 9.4, 10.0], "optB88-vdW": [-0.43, 0.65, 7.3, 8.4, 9.1], "RPBE": [-0.36, 0.66, 7.2, 8.2, 9.0], "bonds_at_the_saddle": "C–H 1.30 Å", "log10_prefactor": 14.1}, {"step": "CH2C(O)CHC(CH2)O* → CH2C(O)CHC(CH)O* + H*", "times": "1/2", "rev-vdW-DF2": [-0.07, 0.61, 7.9, 8.8, 9.5], "r²SCAN+rVV10": [-0.11, 0.63, 7.7, 8.7, 9.4], "optB88-vdW": [0.02, 0.7, 6.9, 8.0, 8.8], "RPBE": [-0.08, 0.6, 8.0, 8.9, 9.5], "bonds_at_the_saddle": "C–H 1.48 Å", "log10_prefactor": 14.2}, {"step": "CH2C(O)CHC(CH)O* → CHC(O)CHC(CH)O* + H*", "times": "1/2", "rev-vdW-DF2": [-0.12, 0.56, 8.4, 9.2, 9.8], "r²SCAN+rVV10": [-0.15, 0.59, 8.1, 9.0, 9.6], "optB88-vdW": [-0.04, 0.66, 7.4, 8.4, 9.1], "RPBE": [-0.14, 0.55, 8.6, 9.4, 9.9], "bonds_at_the_saddle": "C–H 1.48 Å", "log10_prefactor": 14.2}, {"step": "CHC(O)CHC(CH)O* → CHC(O)CC(CH)O* + H*", "times": "1/2", "note": "Its lowest proposed path had no saddle. Any further barrier is the height of a pose on that path over the lowest one.", "rev-vdW-DF2": [-0.39, 9.4, 10.3, 10.9], "r²SCAN+rVV10": [-0.35, 0.65, 8.4, 9.5, 10.3], "optB88-vdW": [-0.41, 0.55, 9.5, 10.4, 11.0], "RPBE": [-0.75, 0.19, 13.0, 13.1, 13.1], "log10_prefactor": 15.2}, {"step": "CHC(O)CC(CH)O* → CHC(O)CCO* + CH*", "times": "1/2", "rev-vdW-DF2": [-0.16, 0.84, 5.0, 6.5, 7.6], "r²SCAN+rVV10": [-0.24, 0.83, 5.1, 6.6, 7.6], "optB88-vdW": [-0.07, 0.82, 5.2, 6.7, 7.7], "RPBE": [-0.16, 0.84, 4.9, 6.5, 7.5], "bonds_at_the_saddle": "C–C 2.19 Å", "log10_prefactor": 13.9}, {"step": "CHC(O)CCO* → CHC(C)O* + CO*", "times": "1/2", "rev-vdW-DF2": [-0.79, 0.41, 9.1, 9.9, 10.4], "r²SCAN+rVV10": [-0.94, 0.37, 9.5, 10.2, 10.7], "optB88-vdW": [-0.84, 0.41, 9.2, 9.9, 10.4], "RPBE": [-0.95, 0.41, 9.1, 9.8, 10.4], "bonds_at_the_saddle": "C–C 1.88 Å", "log10_prefactor": 13.5}, {"step": "CHC(C)O* → CCO* + CH*", "times": "1/2", "rev-vdW-DF2": [-1.02, 0.78, 5.9, 7.3, 8.3], "r²SCAN+rVV10": [-1.13, 0.82, 5.5, 7.0, 8.0], "optB88-vdW": [-0.9, 0.75, 6.2, 7.6, 8.5], "RPBE": [-0.99, 0.79, 5.8, 7.2, 8.2], "bonds_at_the_saddle": "C–C 2.17 Å", "log10_prefactor": 14.2}, {"step": "C2H4* → CH2CH* + H*", "rev-vdW-DF2": [-0.41, 0.29, 11.2, 11.4, 11.5], "r²SCAN+rVV10": [0.18, 12.3, 12.3, 12.3], "optB88-vdW": [-0.24, 0.45, 9.4, 10.0, 10.3], "RPBE": [-0.2, 0.47, 9.2, 9.8, 10.2], "bonds_at_the_saddle": "C–H 1.47 Å", "log10_prefactor": 13.9}, {"step": "CH2CH* → C2H2* + H*", "times": "2", "rev-vdW-DF2": [-0.76, 0.27, 10.6, 11.0, 11.4], "r²SCAN+rVV10": [-0.83, 0.22, 11.0, 11.4, 11.7], "optB88-vdW": [-0.77, 0.27, 10.5, 11.0, 11.3], "RPBE": [-0.74, 0.26, 10.6, 11.1, 11.4], "bonds_at_the_saddle": "C–H 1.44 Å", "log10_prefactor": 13.4}, {"step": "CCO* → CO* + C*", "times": "1/2", "rev-vdW-DF2": [-0.96, 0.61, 6.7, 7.8, 8.5], "r²SCAN+rVV10": [-1.12, 0.61, 6.7, 7.8, 8.5], "optB88-vdW": [-0.95, 0.65, 6.3, 7.4, 8.2], "RPBE": [-1.0, 0.6, 6.8, 7.8, 8.5], "bonds_at_the_saddle": "C–C 1.79 Å", "log10_prefactor": 13.1}, {"step": "C2H2* → CHC* + H*", "times": "2", "rev-vdW-DF2": [0.21, 0.94, 4.5, 6.1, 7.2], "r²SCAN+rVV10": [0.11, 0.92, 4.7, 6.2, 7.3], "optB88-vdW": [0.27, 1.0, 3.9, 5.6, 6.8], "RPBE": [0.26, 0.98, 4.1, 5.7, 6.9], "bonds_at_the_saddle": "C–H 1.47 Å", "log10_prefactor": 14.3}, {"step": "CHC* → C2* + H*", "times": "1/6", "rev-vdW-DF2": [0.73, 1.34, 0.0, 2.3, 3.9], "r²SCAN+rVV10": [0.7, 1.37, -0.4, 2.0, 3.7], "optB88-vdW": [0.73, 1.35, -0.1, 2.2, 3.9], "RPBE": [0.8, 1.4, -0.7, 1.7, 3.4], "bonds_at_the_saddle": "C–H 1.58 Å", "log10_prefactor": 14.1}, {"step": "C2* → 2 C*", "times": "1/6", "rev-vdW-DF2": [-1.23, 1.16, 1.0, 3.1, 4.6], "r²SCAN+rVV10": [-1.4, 1.13, 1.4, 3.5, 4.9], "optB88-vdW": [-1.07, 1.14, 1.2, 3.3, 4.8], "RPBE": [-1.23, 1.15, 1.2, 3.3, 4.8], "bonds_at_the_saddle": "C–C 2.08 Å", "log10_prefactor": 13.4}, {"step": "CO* → CO(g)", "rev-vdW-DF2": [2.24, 2.24, -7.5, -3.5, -0.7], "r²SCAN+rVV10": [2.48, 2.48, -10.0, -5.6, -2.5], "optB88-vdW": [2.2, 2.2, -7.1, -3.2, -0.4], "RPBE": [1.87, 1.87, -3.6, -0.3, 2.0], "log10_prefactor": 16.2}, {"step": "CH* → C* + H*", "rev-vdW-DF2": [0.09, 1.03, 3.5, 5.2, 6.5], "r²SCAN+rVV10": [0.01, 1.06, 3.3, 5.0, 6.3], "optB88-vdW": [0.13, 1.09, 2.9, 4.8, 6.1], "RPBE": [0.14, 1.08, 3.0, 4.8, 6.1], "bonds_at_the_saddle": "C–H 1.46 Å", "log10_prefactor": 14.3}, {"step": "acac* + H* → Hacac*", "times": "1/2", "rev-vdW-DF2": [0.12, 0.98, 2.9, 4.7, 5.9], "r²SCAN+rVV10": [0.19, 1.1, 1.6, 3.6, 5.0], "optB88-vdW": [0.12, 1.0, 2.7, 4.5, 5.8], "RPBE": [0.16, 1.01, 2.6, 4.5, 5.7], "bonds_at_the_saddle": "O–H 1.33 Å", "log10_prefactor": 13.3}, {"step": "Hacac* → Hacac(g)", "times": "1/2", "rev-vdW-DF2": [2.25, 2.25, -3.6, 0.5, 3.4], "r²SCAN+rVV10": [2.75, 2.75, -8.9, -3.8, -0.3], "optB88-vdW": [2.19, 2.19, -2.9, 1.1, 3.9], "RPBE": [0.37, 0.37, 13.0, 13.1, 13.1], "log10_prefactor": 20.3}, {"step": "B* + 3 H* → BH3(g)", "times": "55/18", "note": "No minimum was found for BH3*, whose pieces stand for it.", "rev-vdW-DF2": [4.38, 4.38, -31.5, -23.1, -17.3], "r²SCAN+rVV10": [5.03, 5.03, -38.4, -28.9, -22.2], "optB88-vdW": [4.04, 4.04, -27.8, -20.1, -14.7], "RPBE": [3.72, 3.72, -24.4, -17.3, -12.4], "log10_prefactor": 15.4}, {"step": "Ir* → Ir(s)", "reaction_energy_eV": {"rev-vdW-DF2": -0.85, "r²SCAN+rVV10": -0.91, "optB88-vdW": -0.74, "RPBE": -0.7}}]}, {"dose": "B2H6", "sum": "1.528 B2H6(g) + 11/6 CHC* + 11/6 C* → 11/6 CH3CHCH2(g) + 55/18 B*", "steps": [{"step": "B2H6(g) → 2 B* + 6 H*", "times": "1.528", "note": "No minimum was found for BH3*, whose pieces stand for it.", "rev-vdW-DF2": [-6.72, 0.0, 5.2, 5.1, 5.1], "r²SCAN+rVV10": [-7.91, 0.0, 5.2, 5.1, 5.1], "optB88-vdW": [-6.14, 0.0, 5.2, 5.1, 5.1], "RPBE": [-5.51, 0.0, 5.2, 5.1, 5.1]}, {"step": "C* + H* → CH*", "times": "11/6", "rev-vdW-DF2": [-0.09, 0.95, 3.2, 4.9, 6.2], "r²SCAN+rVV10": [-0.01, 1.04, 2.1, 4.1, 5.5], "optB88-vdW": [-0.13, 0.96, 3.1, 4.9, 6.1], "RPBE": [-0.14, 0.94, 3.3, 5.0, 6.2], "bonds_at_the_saddle": "C–H 1.46 Å", "log10_prefactor": 13.3}, {"step": "CHC* + CH* → CHCCH*", "times": "11/6", "rev-vdW-DF2": [0.79, 1.76, -6.0, -2.7, -0.4], "r²SCAN+rVV10": [0.91, 1.91, -7.6, -4.0, -1.5], "optB88-vdW": [0.72, 1.76, -6.0, -2.8, -0.4], "RPBE": [0.77, 1.78, -6.2, -2.9, -0.5], "bonds_at_the_saddle": "C–C 1.75 Å", "log10_prefactor": 12.8}, {"step": "CHCCH* + H* → CH2CCH*", "times": "11/6", "rev-vdW-DF2": [-0.34, 0.89, 3.5, 5.1, 6.2], "r²SCAN+rVV10": [-0.24, 0.96, 2.6, 4.4, 5.7], "optB88-vdW": [-0.42, 0.9, 3.3, 5.0, 6.1], "RPBE": [-0.43, 0.88, 3.5, 5.1, 6.3], "bonds_at_the_saddle": "C–H 1.34 Å", "log10_prefactor": 12.9}, {"step": "CH2CCH* + H* → CH3CCH*", "times": "11/6", "rev-vdW-DF2": [0.16, 0.79, 4.8, 6.3, 7.3], "r²SCAN+rVV10": [0.28, 0.85, 4.2, 5.8, 6.9], "optB88-vdW": [0.09, 0.81, 4.6, 6.2, 7.2], "RPBE": [-0.02, 0.77, 5.0, 6.5, 7.5], "bonds_at_the_saddle": "C–H 1.45 Å", "log10_prefactor": 13.3}, {"step": "CH3CCH* + H* → CH3CHCH*", "times": "11/6", "rev-vdW-DF2": [1.0, 1.07, 1.5, 3.6, 5.0], "r²SCAN+rVV10": [1.04, 1.09, 1.1, 3.3, 4.8], "optB88-vdW": [0.96, 1.07, 1.6, 3.6, 5.0], "RPBE": [0.94, 1.04, 1.9, 3.9, 5.2], "bonds_at_the_saddle": "C–H 1.41 Å", "log10_prefactor": 13.0}, {"step": "CH3CHCH* + H* → CH3CHCH2*", "times": "11/6", "rev-vdW-DF2": [0.29, 0.64, 5.8, 7.1, 8.1], "r²SCAN+rVV10": [0.47, 0.74, 4.8, 6.3, 7.4], "optB88-vdW": [0.17, 0.6, 6.2, 7.5, 8.4], "RPBE": [0.19, 6.6, 7.8, 8.6], "bonds_at_the_saddle": "C–H 1.50 Å", "log10_prefactor": 12.8}, {"step": "CH3CHCH2* → CH3CHCH2(g)", "times": "11/6", "rev-vdW-DF2": [1.69, 1.69, 0.0, 3.1, 5.1], "r²SCAN+rVV10": [1.95, 1.95, -2.8, 0.7, 3.1], "optB88-vdW": [1.65, 1.65, 0.5, 3.4, 5.4], "RPBE": [0.69, 0.69, 10.6, 11.8, 12.6], "log10_prefactor": 17.9}]}]}, "competing_reactions": {"fastest_steps_of_each_reactant_and_ligand": {"Ir(C2H4)2(acac)*": [{"step": "Ir(C2H4)2(acac)* → Ir(CH2CH)(C2H4)(acac)* + H*, with no saddle by assumption", "values": "as above"}, {"step": "Ir(C2H4)2(acac)* → Ir(C2H4)(acac)* + C2H4*", "rev-vdW-DF2": [-1.24, 0.16, 11.7, 12.0, 12.2], "r²SCAN+rVV10": [-1.31, 0.19, 11.3, 11.7, 12.0], "optB88-vdW": [-1.21, 0.15, 11.8, 12.1, 12.3], "RPBE": [-1.39, 0.16, 11.7, 12.0, 12.2], "bonds_at_the_saddle": "Ir–C 2.31 Å", "log10_prefactor": 13.4}, {"step": "Ir(C2H4)2(acac)* → Ir(C2H4)2* + acac*", "note": "Its top is the highest of several saddles.", "rev-vdW-DF2": [-1.17, 0.28, 10.8, 11.3, 11.6], "r²SCAN+rVV10": [-1.24, 0.29, 10.7, 11.2, 11.5], "optB88-vdW": [-1.1, 0.28, 10.9, 11.3, 11.7], "RPBE": [-1.34, 0.21, 11.5, 11.9, 12.1], "bonds_at_the_saddle": "Ir–O 2.42 Å", "log10_prefactor": 13.7}, {"step": "Ir(C2H4)2(acac)* → Ir(C2H4)2(acac)(g)", "rev-vdW-DF2": [3.59, 3.59, -18.5, -11.7, -7.1], "r²SCAN+rVV10": [4.29, 4.29, -25.9, -17.9, -12.3], "optB88-vdW": [3.46, 3.46, -17.1, -10.6, -6.1], "RPBE": [0.67, 0.67, 12.6, 13.1, 13.1], "log10_prefactor": 19.8}], "C2H4*": [{"step": "C2H4* → CH2CH* + H*", "values": "as above"}, {"step": "C2H4* → 2 CH2*", "rev-vdW-DF2": [-0.02, 1.13, 1.7, 3.7, 5.1], "r²SCAN+rVV10": [-0.1, 1.11, 2.0, 3.9, 5.3], "optB88-vdW": [0.02, 1.21, 1.0, 3.1, 4.6], "RPBE": [0.04, 1.25, 0.5, 2.7, 4.2], "bonds_at_the_saddle": "C–C 1.98 Å", "log10_prefactor": 13.7}, {"step": "C2H4* → C2H4(g)", "rev-vdW-DF2": [1.68, 1.68, -0.7, 2.3, 4.4], "r²SCAN+rVV10": [1.92, 1.92, -3.2, 0.2, 2.6], "optB88-vdW": [1.63, 1.63, -0.1, 2.8, 4.8], "RPBE": [0.92, 0.92, 7.4, 9.0, 10.1], "log10_prefactor": 17.1}], "acac*": [{"step": "acac* → CH3C(CH)O* + CH3CO*", "rev-vdW-DF2": [-0.74, 0.41, 9.0, 9.8, 10.3], "r²SCAN+rVV10": [-0.91, 0.4, 9.1, 9.8, 10.4], "optB88-vdW": [-0.71, 0.41, 9.0, 9.7, 10.3], "RPBE": [-0.7, 0.35, 9.7, 10.3, 10.8], "bonds_at_the_saddle": "C–C 1.95 Å", "log10_prefactor": 13.4}, {"step": "acac* → CH3C(O)CHC(CH2)O* + H*", "rev-vdW-DF2": [-0.56, 0.52, 7.8, 8.6, 9.1], "r²SCAN+rVV10": [-0.78, 0.38, 9.3, 9.8, 10.2], "optB88-vdW": [-0.48, 0.62, 6.8, 7.7, 8.4], "RPBE": [-0.16, 0.88, 4.0, 5.4, 6.4], "bonds_at_the_saddle": "C–H 1.34 Å", "log10_prefactor": 13.1}]}, "the_precursor_alone": {"about": "One dose and purge of the precursor on the clean face at 400 °C, in rev-vdW-DF2's simulation.", "gases_given_off_less_taken_up_per_nm2": {"H2(g)": 8.4, "CO(g)": 1.9, "Ir(C2H4)2(acac)(g)": -1.4, "H2O(g)": 0.4, "C2H4(g)": 0.35, "C2H2(g)": 0.34, "CO2(g)": 0.26}, "left_on_each_nm2": {"C*": 4.3, "CHC*": 1.7, "C2*": 0.75}, "doubt": "For its gases to leave at 400 °C, the model's crowding has to weaken their binding: C2H2's by at least 1.2 eV. On a real face they may stay, or react in another way.", "one_of_its_routes": "Ir(C2H4)2(acac)(g) → Ir(s) + 2 CO(g) + 13/2 H2(g) + 2 CHC* + 3 C*", "steps": [{"step": "Ir(C2H4)2(acac)(g) → Ir(C2H4)2(acac)*", "values": "as above"}, {"step": "Ir(C2H4)2(acac)* → Ir(CH2CH)(C2H4)(acac)* + H*, with no saddle by assumption", "values": "as above"}, {"step": "Ir(CH2CH)(C2H4)(acac)* → Ir(CH2CH)(acac)* + C2H4*", "values": "as above"}, {"step": "Ir(CH2CH)(acac)* → Ir(acac)* + CH2CH*", "values": "as above"}, {"step": "Ir(acac)* → Ir(CH3C(O)CHC(CH2)O)* + H*", "values": "as above"}, {"step": "Ir(CH3C(O)CHC(CH2)O)* → Ir* + CH3C(O)CHC(CH2)O*", "values": "as above"}, {"step": "CH3C(O)CHC(CH2)O* → CH2C(O)CHC(CH2)O* + H*", "values": "as above"}, {"step": "CH2C(O)CHC(CH2)O* → CH2C(O)CHC(CH)O* + H*", "values": "as above"}, {"step": "CH2C(O)CHC(CH)O* → CHC(O)CHC(CH)O* + H*", "values": "as above"}, {"step": "CHC(O)CHC(CH)O* → CHC(O)CC(CH)O* + H*", "values": "as above"}, {"step": "CHC(O)CC(CH)O* → CHC(O)CCO* + CH*", "values": "as above"}, {"step": "CHC(O)CCO* → CHC(C)O* + CO*", "values": "as above"}, {"step": "CHC(C)O* → CCO* + CH*", "values": "as above"}, {"step": "C2H4* → CH2CH* + H*", "values": "as above"}, {"step": "CH2CH* → C2H2* + H*", "times": "2", "values": "as above"}, {"step": "CCO* → CO* + C*", "values": "as above"}, {"step": "C2H2* → CHC* + H*", "times": "2", "values": "as above"}, {"step": "CO* → CO(g)", "times": "2", "values": "as above"}, {"step": "CH* → C* + H*", "times": "2", "values": "as above"}, {"step": "2 H* → H2*, with no saddle by assumption", "times": "13/2", "note": "Many starts of H2* fell apart as they relaxed on the learned potential PET-MAD, so the simulation lets it split and rejoin with no saddle, beside any path that has one. DFT didn't test that.", "reaction_energy_eV": {"rev-vdW-DF2": 1.24, "r²SCAN+rVV10": 1.51, "optB88-vdW": 1.13, "RPBE": 1.04}}, {"step": "H2* → H2(g)", "times": "13/2", "rev-vdW-DF2": [0.05, 0.05, 11.7, 11.6, 11.6], "r²SCAN+rVV10": [0.07, 0.07, 11.5, 11.5, 11.4], "optB88-vdW": [0.06, 0.06, 11.5, 11.5, 11.5], "RPBE": [-0.03, 0.0, 12.6, 12.3, 12.2], "log10_prefactor": 12.1}, {"step": "Ir* → Ir(s)", "values": "as above"}]}, "by_thermodynamics": {"about": "Each reactant's most favourable overall reaction by itself or with the film, whatever its rate, among the calculated solids and this network's gases, by rev-vdW-DF2's free energy at 300 °C.", "Ir(C2H4)2(acac)": {"reaction": "Ir(C2H4)2(acac)(g) → Ir(s) + 17/4 C(s) + CO2(g) + 15/4 CH4(g)", "electronic energy, and free energy at 200, 300 and 400 °C with each gas at 1 bar, in eV": {"rev-vdW-DF2": [-4.35, -6.82, -7.28, -7.73], "r²SCAN+rVV10": [-4.37, -6.84, -7.31, -7.76], "optB88-vdW": [-4.28, -6.75, -7.21, -7.66], "RPBE": [-4.21, -6.68, -7.14, -7.59]}, "agreement": "The functionals agree on the sign at 300 °C, where they differ by up to 0.17 eV, or 2% of its mean size."}, "B2H6": {"reaction": "2 Ir(s) + B2H6(g) → 2 IrB(s) + 3 H2(g)", "electronic energy, and free energy at 200, 300 and 400 °C with each gas at 1 bar, in eV": {"rev-vdW-DF2": [-0.9, -2.27, -2.48, -2.7], "r²SCAN+rVV10": [-0.87, -2.24, -2.45, -2.67], "optB88-vdW": [-0.77, -2.14, -2.35, -2.57], "RPBE": [-0.65, -2.02, -2.23, -2.45]}, "agreement": "The functionals agree on the sign at 300 °C, where they differ by up to 0.25 eV, or 11% of its mean size."}}, "decomposition_in_the_gas": {"method": "Single points in Gaussian bases in our DFT code, on PBE0-D3(BJ) structures, for the single steps that a search with the learned potential OrbMol-v2 found likeliest. Saddles have transition-state theory's rates, and bonds that break without one a ceiling, from rejoining at every collision. The rates are for 10 Pa of the vapour in 100 Pa of N2, and are forward ones alone, so less is lost where the products rejoin. Surfaces, chains and routes of several steps aren't counted, and can be far faster. Against 5 measured rates of silanes' and aluminium alkyls' eliminations at high pressure, the rates were off by a mean factor of 18.1 in ωB97M-V, 19.8 in PBE0-D3(BJ) and 86.0 in r²SCAN-D4. As free-energy barriers, in ωB97M-V, 8 differences between them of over 0.2 eV (0.68 on average) were 29% off, and 100% had the right sign. So ωB97M-V missed our pass mark (tenfold, with differences under 50% off and 85% right in sign). No transition metal's rate was checked, nor the slowing at low pressure. These rates aren't in the simulation.", "Ir(C2H4)2(acac)": {"no_result": "It isn't given here."}, "B2H6": {"fastest_at_400_°C": "BH3 → BH + H2", "doubts": ["These are the rates of the route through single BH3 alone, and neither the vapour's rate nor a ceiling on it: at 300 °C it's mostly oligomers, which may decompose far faster by themselves.", "The splitting of B2H6 isn't counted as decomposition. In ωB97M-V, under 0.1% of the formula units in 10 Pa are single BH3 at 100 °C, and 12.3% at 400 °C. The total lacks their reactions with each other, and the oligomers' own channels."], "log10 of the calculated channels' forward rate per second at 200, 300 and 400 °C": {"ωB97M-V": [-31.9, -23.5, -17.6], "PBE0-D3(BJ)": [-34.6, -25.7, -19.4], "r²SCAN-D4": [-33.9, -25.1, -19.0], "ωB97M(2)": [-32.9, -24.3, -18.2], "CCSD(T)": [-30.6, -22.4, -16.6]}}}}, "simulated_growth": {"about": "Simulated every 25 °C. Growth is the metal's atoms a nm² in the last cycle, and counts from 0.15. It's unlimited, as in chemical vapour deposition, if it's over 30 or if a dose of the precursor by itself still deposits over a quarter as much after 200 to 1,900 s of it, on the shared steps, which lack any traps or routes that this cycle's add. That deposit may then still be changing, by tenfold or more. What one reactant deposits otherwise is named at about that share, and etching is a net loss of the metal. Such rates assume an endless supply of gas. Self-limited growth needn't be saturated, since the cycle may clear the residues that stop a reactant by itself. A window is where growth is self-limited, the metal's share of the deposit is within 9 at.% of the film's, the precursor doesn't go on depositing with its residues, and no foreign solid is named. One is named only if it's favoured at the end of every dose (in unlimited growth, of the precursor's), among the elements and the incomplete set of compounds, nearly all binary, that were calculated. The face also has to hold over one atom a nm² of each of its foreign elements, even if only in whole ligands, so a solid may be favoured within a window too. Of several, the one that gains most for each of its atoms is named, though another may be more stable. All four functionals put every checked deposition from a halide, a carbonyl or RuO4 too far uphill, by about half of its enthalpy's mean size, so a lack of growth, or etching, may be false even where they agree.", "doubt": "As the precursor lands, a ligand already lets go of much of its hold on the metal, so its binding includes that, and its first barriers aren't those of the whole molecule. Whether a search finds such a form is partly chance, and can make similar precursors' binding differ by over 2 eV. The precursor's carbon has no sink in the model's main runs, so any that stays shuts the face, and limits the growth by assumption. A lack of deposition by the precursor alone, or a window's upper end, is therefore no sign that it's stable. In the other limit, if its carbon can also become graphite with no barrier, which may be too easy, the precursor alone first goes on depositing at 175 °C in rev-vdW-DF2. Only bare C atoms and chains become graphite, so any other fragments can jam the face, and delay that by over 100 K. Near or below the simulated amounts of B*, DFT's layers rebuild the face or react, so their saturation is unsure, and a real face may go on reacting.", "rev-vdW-DF2": {"outcomes": {"50 to 75 °C": "no growth of Ir, with solid B2O3 favoured", "100 to 125 °C": "no growth of Ir, with solid B6O favoured", "150 to 650 °C": "no growth of Ir, with solid B favoured"}, "°C": [100, 150, 200, 250, 300, 350, 400], "Ir in a cycle": [0, 0, 0, 0, 0, 0, 0], "Ir from the precursor alone, with no sink for its carbon": [0, 0, 0, 0, 0, 0, 0], "Ir from the precursor alone, if its residues can form solids, and its carbon graphite, with no barrier": [0, 0.046, 5.9, 26, 160, 2000, 14000], "C left in broken ligands by its first dose": [13, 13, 12, 10, 10, 10, 9.3], "at_400_°C_where_the_cycles_give_no_growth": {"left_on_each_nm2": {"B*": 24, "C*": 5.9, "C2*": 0.81}}}, "r²SCAN+rVV10": {"outcomes": {"50 to 150 °C": "no growth of Ir, with solid B2O3 favoured", "175 °C": "no growth of Ir, with solid B6O favoured", "200 to 650 °C": "no growth of Ir, with solid B favoured"}, "°C": [100, 150, 200, 250, 300, 350, 400], "Ir in a cycle": [0, 0, 0, 0, 0, 0, 0], "Ir from the precursor alone, with no sink for its carbon": [0, 0, 0, 0, 0, 0, 0], "Ir from the precursor alone, if its residues can form solids, and its carbon graphite, with no barrier": [0, 0.044, 0.81, 10, 25, 170, 2200], "C left in broken ligands by its first dose": [14, 14, 14, 12, 10, 10, 10], "at_400_°C_where_the_cycles_give_no_growth": {"left_on_each_nm2": {"B*": 24, "C*": 4.9, "C2*": 1.5, "CHC*": 0.38}}}, "optB88-vdW": {"outcomes": {"50 to 100 °C": "no growth of Ir, with solid B2O3 favoured", "125 °C": "no growth of Ir, with solid B6O favoured", "150 to 650 °C": "no growth of Ir, with solid B favoured"}, "°C": [100, 150, 200, 250, 300, 350, 400], "Ir in a cycle": [0, 0, 0, 0, 0, 0, 0], "Ir from the precursor alone, with no sink for its carbon": [0, 0, 0, 0, 0, 0, 0], "Ir from the precursor alone, if its residues can form solids, and its carbon graphite, with no barrier": [0, 0.019, 5.1, 14, 26, 250, 2800], "C left in broken ligands by its first dose": [12, 12, 11, 11, 11, 11, 9.0], "at_400_°C_where_the_cycles_give_no_growth": {"left_on_each_nm2": {"B*": 24, "C*": 6.0, "C2*": 0.78}, "most_limiting_step": "Ir(C2H4)2(acac)* → Ir(CH3C(O)CHC(CH2)O)(C2H4)2* + H*, in the dose and purge of Ir(C2H4)2(acac). Its barrier on the bare face is 0.69 eV. Made ten times faster both ways, it raises the growth a few cycles later from 2e-07 to 1.8e-06, the most of 27 tried that pile up no residue. Over the last 20 of 200 more cycles the mean growth is 2.6e-06 with that haste, and 2.8e-07 without."}}, "RPBE": {"outcomes": {"50 to 75 °C": "no growth of Ir, with solid B2O3 favoured", "100 to 650 °C": "no growth of Ir, with solid B favoured"}, "°C": [100, 150, 200, 250, 300, 350, 400], "Ir in a cycle": [0, 0, 0, 0, 0, 0, 0], "Ir from the precursor alone, with no sink for its carbon": [0, 0, 0, 0, 0, 0, 0], "Ir from the precursor alone, if its residues can form solids, and its carbon graphite, with no barrier": [0, 0.02, 0.11, 0.076, 0.051, 0.039, 0.033], "C left in broken ligands by its first dose": [8.3, 7.5, 7.1, 6.2, 5.0, 3.8, 3.6], "at_400_°C_where_the_cycles_give_no_growth": {"left_on_each_nm2": {"B*": 24, "C*": 6.7}, "most_limiting_step": "The face is still slowly filling with C, of which the doses remove less than they bring."}}, "rev-vdW-DF2, if every adsorbate crowds every other": {"50 to 125 °C": "no growth of Ir, with solid B2O3 favoured", "150 to 225 °C": "no growth of Ir, with solid C favoured", "250 °C": "no growth of Ir, with solid IrB favoured", "275 to 650 °C": "no growth of Ir, with solid B favoured"}}, "one_simulated_cycle": {"about": "Cycle 100 of rev-vdW-DF2's simulation at 400 °C, on each nm². Only the largest amounts are given.", "doses": [{"dose": "Ir(C2H4)2(acac)", "gases_given_off_less_taken_up": {}, "left_after_its_purge": {"B*": 24, "C*": 5.9, "C2*": 0.82}}, {"dose": "B2H6", "gases_given_off_less_taken_up": {}, "left_after_its_purge": {"B*": 24, "C*": 5.9, "C2*": 0.81}}]}, "simulated_window_up_to_400_°C": {"rev-vdW-DF2": "none", "r²SCAN+rVV10": "none", "optB88-vdW": "none", "RPBE": "none", "agreement": "No functional has one.", "rev-vdW-DF2, if every adsorbate crowds every other": "none", "rev-vdW-DF2, if the steps whose tops weren't found have no barrier": "none"}}